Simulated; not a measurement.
{"kind": "a ferroelectric domain wall's energy and its barrier to moving", "material": "HfO₂", "phase": "the polar orthorhombic phase (Pca2₁), with its long axis a, its polar and spacer layers of oxygen stacked along b, and its polar axis c. Its non-polar parent is taken as the cubic fluorite", "condition": "a bulk crystal strained across its polar axis, by −1.5% along a and 0% along b, with c relaxed, as in a film", "wall": "180° wall on (100), with the tetragonal pattern kept and the polar layers shifted by half a cell", "domains": "B is A under the operation (a,−b,−c) about a cation's site of the cubic fluorite. The tetragonal pattern is the oxygen columns' alternating shift along a.", "route": "As the wall moves, each oxygen stays within its own tetrahedron of cations.", "method": "Plane-wave PAW DFT at 0 K, with no applied field and no zero-point energy, in our DFT code, whose builds are named with the runs below. The main method is r²SCAN+rVV10, on whose forces the structures were relaxed. The periodic cell has 120 sites and two walls, and is 52 Å long. Its first two vectors are the single domain's, and its third was free, under that domain's own stress, so that the energies are enthalpies. The two domains were joined at a plane and relaxed. After a first, narrower search, the learned potential PET-MAD relaxed 180 shaken or shifted copies of one wall, in 2 rounds that each began from the lowest form so far. DFT relaxed 3 forms, that of the first search included, each with the second wall made an image of the first, and the wall's energy is half of the cell's excess. A form was barred if it changed the middle of a domain, moved the wall, left over 11.5 Å with no polar row or reversed the polarisation more than once. The step is a climbing elastic band of 15 images, on which one wall moves by 2.58 Å to its next like place, everywhere at once. PET-MAD relaxed 9 starting paths, and DFT 1 of them, with steps that the potential proposed. For those starts and steps, a rough term for long-range electric fields was added to the potential. r²SCAN and PBEsol each relaxed the main method's form again, on its own relaxed crystal's lattice, and its band too if that form lasted. The values in LDA and HSE06 are single points on the main method's structures, stretched to each one's own lattice, which tend to agree better than separate relaxations would. Our DFT code's energies are on a 4×4×1 k-mesh through Γ, where the relaxations had it shifted, at a cutoff of 540 eV (510 in HSE06). Its search for lower electronic states was on for each of those points, which were closed shells, without spin. A real wall moves far more easily, by small nuclei and with the help of heat.", "numerical_checks": "In a few early wurtzites and PbTiO₃, VASP's wall energies and barriers on the same structures lay within 3% of these. In 19 walls a search three times as wide changed no energy by over 0.1%, and lowered no barrier by over 3.4 mJ/m² (7%). In short cells of 17 wurtzites and PbTiO₃ the RPA's wall energies lay 3 to 14% over r²SCAN's, and its barriers within 9%. In AgI, CuI and CuBr its energies were 25 to 290% higher, and its barriers up to 41%. In nine fluorites its energies lay within 3%, but for the Pbca wall's, which were about 10 mJ/m² (35 to 71%) lower, and its barriers were up to 54% higher. In longer cells GaN's values moved by under 1%, and the energy and barrier of PbTiO₃'s 90° wall by 1.5 and 11%.", "series": ["The 180° wall on (100), with the tetragonal pattern kept and the polar layers shifted by half a cell, moving so that each oxygen stays within its own tetrahedron of cations, in bulk HfO₂ that is strained across its polar axis, changing the strain along a"], "lab_check": "No measured wall energy, barrier or binding energy was found for HfO₂ or ZrO₂, so these values are unchecked. Of the first twelve 180° walls calculated in Hf₀.₅Zr₀.₅O₂, the main method's lowest is the one that is locally Pbca, which is the one that has been imaged (PMC8814215). That is a weak test, since earlier calculations agree. A preprint's line scans find more La at two of HfO₂'s walls than in the domains (arXiv:2603.15041), and our mark, set beforehand, was that La paired with a vacancy binds by over 0.05 eV at more than half of the walls. It does so at four of the six that were calculated, one of them by only 0.07 eV, and the other two give no binding, since the vacancy hops. That too is weak, as it tests only a sign, and our rule for telling a hop was settled after those runs.", "doubts": ["Some of these results are doubtful; see the notes after them."], "wall_energy_mJ_per_m2": {"r²SCAN+rVV10": 527.3, "r²SCAN": 481.2, "PBEsol": 484.6, "LDA": 538.1, "HSE06": 452.3}, "barrier_to_one_step_mJ_per_m2": {"r²SCAN+rVV10": 12.5, "r²SCAN": 8.2, "LDA": 15.7}, "frame": "The wall lies in the xy plane, with the domain A above it and B below, and a step moves it upwards, so that B grows. From the non-polar parent, A's cations are shifted against its anions towards +x, and B's towards −x, and at a 90° wall both towards +z as well. A row is a line of atoms along x.", "in_r²SCAN+rVV10": {"single_domain": {"lattice_Å": {"a": 5.153, "b": 5.018, "c": 5.067}, "tensile_stress_GPa": {"a": -5.9, "b": -1.9, "c": 0.0}, "change_of_polarisation_as_the_wall_passes_by_Berry_phases_µC_per_cm2": 112.6}, "expansion_across_the_wall_pm": 9, "offset_of_A's_cation_lattice_from_B's_along_x_and_y_pm": [-16, 0], "rows_across_the_wall": {"columns": "element, height above the wall (Å), shift along x (Å) from the middle of its four cations in the cubic parent", "rows": ["O -6.5 0.014", "O -6.5 0.539", "O -3.9 0.030", "O -3.9 0.484", "O -1.3 0.001", "O -1.3 0.383", "O 1.3 -0.381", "O 1.3 0.006", "O 3.8 -0.483", "O 3.8 -0.031", "O 6.4 -0.538", "O 6.4 -0.014", "O 9.0 -0.561", "O 9.0 -0.009"]}, "bonds_and_charges": {"about": "An ion's neighbours are the counter-ions within 1.27 times the mean of its three shortest bonds.", "in_a_domain": {"Hf": {"ions_by_number_of_neighbours": {"7": 4}, "shortest_mean_longest_bond_Å": [2.026, 2.136, 2.218], "least_and_most_Bader_charge": [2.73, 2.73]}, "O": {"least_and_most_Bader_charge": [-1.37, -1.36]}}, "within_2.9_Å_of_the_wall": {"Hf": {"ions_by_number_of_neighbours": {"7": 6}, "shortest_mean_longest_bond_Å": [2.019, 2.144, 2.408], "least_and_most_Bader_charge": [2.73, 2.74]}, "O": {"least_and_most_Bader_charge": [-1.39, -1.34]}}, "the_same_at_the_top_of_the_step": {"O": {"least_and_most_Bader_charge": [-1.39, -1.34]}, "Hf": {"ions_by_number_of_neighbours": {"7": 4}, "shortest_mean_longest_bond_Å": [2.03, 2.15, 2.548], "least_and_most_Bader_charge": [2.73, 2.74]}}}, "step": {"wall's_area_in_the_cell_Å2": 25.4, "images'_energies_meV": [0, 5, 12, 17, 19, 19, 17, 20, 20, 17, 14, 12, 11, 8, 4, 1, 0], "share_of_the_step's_dipole_by_formal_charges": [0.0, 0.12, 0.21, 0.29, 0.4, 0.5, 0.56, 0.61, 0.51, 0.53, 0.71, 0.78, 0.8, 0.84, 0.89, 0.95, 1.0], "furthest_move": "O, by 0.56 Å", "order": "The cell's 2 moving rows go together.", "field_that_would_tilt_every_image_below_the_start_to_first_order_MV_per_cm": 1.3}}, "in_r²SCAN": {"lattice_Å": {"a": 5.168, "b": 5.03, "c": 5.081}, "tensile_stress_GPa": {"a": -5.7, "b": -1.8, "c": 0.0}, "change_of_polarisation_as_the_wall_passes_by_Berry_phases_µC_per_cm2": 109.4}, "in_PBEsol": {"lattice_Å": {"a": 5.15, "b": 5.018, "c": 5.066}, "tensile_stress_GPa": {"a": -5.6, "b": -1.8, "c": 0.0}, "change_of_polarisation_as_the_wall_passes_by_Berry_phases_µC_per_cm2": 113.1}, "band_edges": {"about": "On the k-mesh, with the potentials lined up in the middles of the domains.", "r²SCAN+rVV10": {"gap_of_a_single_domain_eV": 4.979, "gap_of_the_cell_with_walls_eV": 4.866, "shifts_of_its_valence_and_conduction_edges_eV": [0.06, -0.05]}, "HSE06": {"gap_of_a_single_domain_eV": 6.112, "gap_of_the_cell_with_walls_eV": 6.021, "shifts_of_its_valence_and_conduction_edges_eV": [0.06, -0.03]}}, "structure_in_r²SCAN+rVV10": {"about": "The atoms within 5.5 Å of the plane where the domains were joined, in Å.", "cell": [[5.067, 0.0, 0.0], [0.0, 5.018, 0.0], [0.001, 0.002, 51.707]], "atoms": ["Hf 0.064 0.075 -5.033", "Hf 2.611 2.426 -5.344", "O 1.832 4.068 -4.452", "O 4.333 4.082 -3.367", "O 1.365 1.426 -3.746", "O 3.892 1.444 -4.025", "Hf 0.048 2.431 -2.466", "Hf 2.606 0.069 -2.734", "O 1.697 3.553 -1.770", "O 4.195 3.520 -0.910", "O 1.279 1.136 -1.039", "O 3.849 1.134 -1.499", "Hf -0.068 0.047 0.116", "Hf 2.600 2.555 -0.116", "O 1.260 3.649 1.037", "O 3.757 3.649 1.498", "O 0.837 1.046 1.768", "O 3.407 1.016 0.912", "Hf -0.074 2.579 2.733", "Hf 2.486 -0.077 2.466", "O 1.165 3.936 3.744", "O 3.705 3.955 4.025", "O 0.700 1.560 4.452", "O 3.265 1.575 3.367", "Hf -0.081 -0.080 5.343", "Hf 2.466 2.585 5.033"]}, "notes_on_the_results": {"doubts": ["In PBEsol: The band didn't converge, so no barrier that rests on it is given.", "So flat a band is near the limit of its relaxation. "]}, "run_times": ["r²SCAN+rVV10 relaxation of the unit cell in our DFT code, with starts or steps proposed by the learned potential PET-MAD, and its Berry phases, 2 runs (12 atoms): 73 to 178 s each on 8 vCPUs (AMD EPYC, Intel Xeon).", "r²SCAN+rVV10 relaxations and elastic bands of a clean wall in our DFT code, with starts or steps proposed by the learned potential PET-MAD and a rough term for long-range fields (120 atoms): 3,704 s on 16 vCPUs (Intel Xeon).", "search for a wall's forms by the learned potential PET-MAD, with a rough term for long-range fields, 2 runs (120 atoms): 394 to 862 s each on 16 vCPUs (AMD EPYC, Intel Xeon).", "r²SCAN+rVV10 relaxation of a clean wall in our DFT code, with starts or steps proposed by the learned potential PET-MAD, 4 runs (120 atoms): 145 to 327 s each on 16 vCPUs (AMD EPYC, Intel Xeon).", "search for a wall's paths by the learned potential PET-MAD, with a rough term for long-range fields (120 atoms): 520 s on 16 vCPUs (Intel Xeon).", "r²SCAN+rVV10 elastic band of a clean wall in our DFT code, with starts or steps proposed by the learned potential PET-MAD and a rough term for long-range fields (120 atoms): 2,909 s on 16 vCPUs (AMD EPYC).", "r²SCAN+rVV10 single points in our DFT code, with a search for lower electronic states (120 atoms): 827 s on 16 vCPUs (AMD EPYC).", "LDA relaxation of the unit cell in our DFT code, with starts or steps proposed by the learned potential PET-MAD, and its Berry phases, 2 runs (12 atoms): 55 to 106 s each on 8 vCPUs (AMD EPYC, Intel Xeon).", "LDA single points in our DFT code, with a search for lower electronic states (120 atoms): 206 s on 16 vCPUs (AMD EPYC).", "HSE06 relaxation of the unit cell in our DFT code, with starts or steps proposed by the learned potential PET-MAD, 2 runs (12 atoms): 63 to 90 s each on 8 vCPUs (AMD EPYC).", "HSE06 single points in our DFT code, with a search for lower electronic states (120 atoms): 141 s on one H100.", "r²SCAN relaxation of the unit cell in our DFT code, with starts or steps proposed by the learned potential PET-MAD, and its Berry phases, 2 runs (12 atoms): 61 to 764 s each on 8 vCPUs (AMD EPYC, Intel Xeon).", "r²SCAN relaxations and elastic bands of a clean wall in our DFT code, with starts or steps proposed by the learned potential PET-MAD and a rough term for long-range fields (120 atoms): 5,970 s on 16 vCPUs (Intel Xeon).", "r²SCAN relaxation of a clean wall in our DFT code, with starts or steps proposed by the learned potential PET-MAD, 2 runs (120 atoms): 336 to 640 s each on 16 vCPUs (AMD EPYC, AMD EPYC 9755).", "r²SCAN elastic band of a clean wall in our DFT code, with starts or steps proposed by the learned potential PET-MAD and a rough term for long-range fields, 2 runs (120 atoms): 1,822 to 3,421 s each on 16 vCPUs (AMD EPYC).", "r²SCAN single points in our DFT code, with a search for lower electronic states (120 atoms): 613 s on 16 vCPUs (AMD EPYC).", "PBEsol relaxation of the unit cell in our DFT code, with starts or steps proposed by the learned potential PET-MAD, and its Berry phases, 2 runs (12 atoms): 63 to 237 s each on 8 vCPUs (AMD EPYC, Intel Xeon).", "PBEsol relaxations and elastic bands of a clean wall in our DFT code, with starts or steps proposed by the learned potential PET-MAD and a rough term for long-range fields (120 atoms): 4,118 s on 16 vCPUs (AMD EPYC 9755).", "PBEsol relaxation of a clean wall in our DFT code, with starts or steps proposed by the learned potential PET-MAD, 2 runs (120 atoms): 101 to 203 s each on 16 vCPUs (AMD EPYC).", "PBEsol elastic band of a clean wall in our DFT code, with starts or steps proposed by the learned potential PET-MAD and a rough term for long-range fields, 3 runs (120 atoms): 2,113 to 4,432 s each on 16 vCPUs (AMD EPYC, AMD EPYC 9755, Intel Xeon).", "PBEsol single points in our DFT code, with a search for lower electronic states (120 atoms): 257 s on 16 vCPUs (Intel Xeon 6975P-C)."]}